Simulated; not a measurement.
{"formula": "Sr2Cu2ZrS5", "space_group": "C2/m", "property": "lattice thermal conductivity", "of": {"temperature_K": 600}, "method": {"name": "the phonons' Boltzmann equation with three-phonon, four-phonon and isotope scattering, and wave-like tunnelling between branches, on forces from r²SCAN", "program": "The DFT code, phono3py 4.13 and FourPhonon 1.3, with our own scripts for the force constants", "known_error": "In our tests near 300 K, some in PBEsol, crystals that were too anharmonic for this method or had imaginary modes came out at 0.3 to 4 times the measured value."}, "notes": ["The crystal is taken as perfectly ordered, and any mixing of its elements on one kind of site, as in a solid solution, would usually lower the conductivity, and greatly if their masses differ widely.", "Wavevectors q are in the reciprocal axes of the conventional cell.", "The remaining notes are on the crystal's structure and ground state.", "r²SCAN puts Cu's and Ag's filled d levels too high, so such a compound's gap is typically 0.6 to 1.1 eV too narrow, and can close."], "caution": "Some of these results are doubtful; see the notes after them.", "values": {"conductivity_W_per_m_K": null}, "structure": {"cell": {"a": 13.078, "b": 3.877, "c": 9.118, "beta": 116.47}, "sites": [["Sr", "4i", 0.1741, 0, 0.7021], ["Cu", "4i", 0.4444, 0, 0.7079], ["Zr", "2a", 0, 0, 0], ["S", "2d", 0, 0.5, 0.5], ["S", "4i", 0.1536, 0, 0.3011], ["S", "4i", 0.385, 0, 0.057]], "relaxed_in": "r²SCAN", "starting_structure": "a calculated one, made by putting other elements into a structure from the Materials Project or the Crystallography Open Database and relaxing it with the learned potential PET-OMat"}, "ground_state": {"method": "r²SCAN", "program": "dft", "energy_above_hull_meV_per_atom": 0, "magnetic_order": "none"}, "notes_on_the_results": {"notes": ["The conductivity isn't settled, since in displacements as large as thermal motion's at 600 K the cubic forces are 31.0% of the harmonic ones, and we trust force constants of the lattice at rest only up to 30%. The fitted force constants give no imaginary phonon.", "Its phonons' widths are on average 9.4% of their frequencies, where we trust this perturbation theory only up to 8%. The solution itself came to 0.98 W/(m K), as a mean over directions. That and the figures below may be far off, and count as no values. In our tests, crystals that were too anharmonic mostly came out at 0.4 to 0.9 times their measured conductivities, but CuI at 4 times. The force constants were fitted to the forces in 142 randomly displaced supercells, without the long-range forces of Born charges, for which the crystal's gap in r²SCAN is too narrow.", "By direction, the solution came to 0.78 W/(m K) along a, 1.47 along b and 0.70 along c.", "The heat capacity is 1.96 MJ/(m³ K). In displacements as large as classical thermal motion's, the cubic forces are 31% of the harmonic ones. The strongest bonds set that figure, which says little of a loosely held atom. Over all the modes, most of which carry little heat, the phonons' widths are on average 9.4% of their frequencies. Four-phonon collisions make 22% of the scattering of those that carry the heat.", "Half of the heat is carried by phonons below 53 cm⁻¹, and nine tenths below 139, in a spectrum that reaches 339. Half is carried by free paths of over 4.7 nm, in modes that hold 1.3% of the heat capacity. Half is carried by phonons that are faster than 2.3 km/s, and half by those that live longer than 2.0 ps. These medians follow whichever modes still carry the heat, so more scattering can raise them. Those figures are of the mean over directions. In the worst one, half of the heat is carried by modes that hold 0.20% of the heat capacity, and the carriers' velocities have a median component that way of 1.7 km/s, and their lifetimes a median of 4.5 ps. In the best, those are 2.3%, 1.8 km/s and 1.5 ps.", "By frequency, in steps of 20 cm⁻¹ from zero, the shares of the heat are 11, 29, 14, 15, 12, 5, 4, 3, 1 and 2%, with 4% above 200. By branch, counted from the lowest at each wavevector, the first 6 carry 18, 23, 20, 5, 6 and 4%, and the other 24 together 25%.", "These are the 8 modes with the largest shares of the heat on this mesh of 1,050 wavevectors, each with its number of equivalent wavevectors, its frequency, speed and lifetime, and their joint share: branch 3 at q = (1/5, 0, −1/7), ×2, 30 cm⁻¹, 4.8 km/s, 10 ps, 2.4%; branch 3 at q = (1/5, 0, 0), ×2, 27 cm⁻¹, 4.6 km/s, 11 ps, 2.3%; branch 3 at q = (0, 0, 1/7), ×2, 27 cm⁻¹, 4.4 km/s, 12 ps, 2.2%; branch 2 at q = (1/5, 1/15, −1/7), ×4, 26 cm⁻¹, 2.9 km/s, 15 ps, 2.2%; branch 1 at q = (1/5, 0, −1/7), ×2, 15 cm⁻¹, 2.4 km/s, 31 ps, 1.8%; branch 1 at q = (0, 0, 1/7), ×2, 15 cm⁻¹, 2.6 km/s, 25 ps, 1.7%; branch 2 at q = (0, 1/15, 1/7), ×4, 24 cm⁻¹, 2.9 km/s, 11 ps, 1.7%; branch 2 at q = (1/5, 1/15, 0), ×4, 23 cm⁻¹, 2.8 km/s, 12 ps, 1.6%. The modes nearest Γ also stand for the longer waves that the mesh misses, so their shares, and those of the lowest frequencies, depend on the mesh. The four-phonon rates are sampled at random, so the lifetime and share of a mode that is scattered mostly that way can be far off.", "It would be 28% higher without four-phonon scattering, the same with one isotope of each element, and 2% lower by relaxation times, which treat every collision as resisting the flow. Tunnelling between modes gives 28% of it, or 0.27 W/(m K), which is left out of the shares of the heat above. Our own correction for the longest sound waves, which phono3py's mesh samples poorly, gives 8% of the conductivity. In grains of 100 nm, whose walls scatter every phonon, it is 0.89 W/(m K), or 91% as much. That includes 0.27 W/(m K) of tunnelling, which was calculated again with the walls' scattering added to the modes' widths. Of the heat in those grains, tunnelling aside, half is carried below 65 cm⁻¹ and nine tenths below 152, and the lowest three branches carry 55%. With tunnelling, the conductivity within such a grain is 0.68 W/(m K) along a, 1.39 along b and 0.60 along c. Tunnelling isn't calculated again for the mean values without four-phonon scattering and with one isotope of each element, but is held at 0.27 W/(m K).", "By the fitted force constants, the lowest optical mode at Γ is 61 cm⁻¹, moving the atoms mostly along b, with 65% of its kinetic energy on Zr and 20% on Cu; and the lowest mode of the waves that double the cell, at the zone-boundary point q = (1, 0, 0), is 45 cm⁻¹, with 73% of its kinetic energy on Sr and 14% on S. A mode can be low because its atoms are heavy, so these shares needn't show which atom is held most loosely.", "At 600 K its phonons are strongly damped. Heat then also shifts their frequencies, which is left out, and can change the value by a third or more.", "A separate calculation of its harmonic spectrum, by frozen waves, found no imaginary mode at its own wavevectors."]}, "run_times": {"this_property": ["Drawing of randomly displaced supercells: 1 s on 4 vCPUs (AMD EPYC).", "r²SCAN single point, 146 runs: from 10 s (40 atoms, 21 k-points) to 44 s (50 atoms, 40 k-points) on 16 vCPUs (AMD EPYC), summing to 54 min.", "phono3py and FourPhonon, phonon Boltzmann transport with three-phonon scattering and randomly sampled four-phonon processes, after a fit of force constants to given forces (10 atoms, 1,050 three-phonon q-points): 5.9 min on 16 vCPUs (AMD EPYC).", "Together these used 16 vCPU-hours."]}}